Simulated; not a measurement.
{"formula": "PuPtGe", "space_group": "Imm2", "property": "magnetic ground state among collinear orders", "method": {"name": "r²SCAN", "program": "dft", "known_error": "On compounds of Ce, Yb and the actinides in our tests, it told rightly whether a magnet has a net moment or is an antiferromagnet in 29 of 41, and gave moments to 30 of 43 that have no magnetic order."}, "notes": ["The moments are spins alone, and a site's is that within a sphere whose radius is about 0.4 of its atom's shortest bond.", "A label such as Pu1 counts that element's sites, in the structure's order.", "The values with spin–orbit coupling rest on a further run, with no atom moved and the spins started along c. All the others leave it out. A small change in an actinide's spin doesn't show that the coupling matters little.", "A partly filled 5f shell has several states in r²SCAN, and a calculation can end in one that is up to 0.1 eV per atom above the lowest, with another gap and another ranking of the magnetic orders. In our tests, r²SCAN's volumes for metals with moments on plutonium ran from 6% too small to 10% too large.", "The moments on plutonium are the spins alone, without the orbital moment, which opposes the spin and is usually as large or larger. The real moments on plutonium, and their order, may be quite different, and in many such metals they vanish. With five 5f electrons plutonium's real moment is about 1 μB at most, and with six it is zero, so a larger spin here doesn't mean a larger real moment.", "DFT can miss strong correlation in the 5f bands of plutonium, so the real states at the Fermi level may be quite different.", "r²SCAN can give a metal moments that are too large, or that the real one lacks, and can choose the wrong order."], "caution": "Some of these results are doubtful; see the notes after them.", "structure": {"cell": {"a": 4.402, "b": 7.175, "c": 7.637}, "sites": [["Pu", "2a", 0, 0, 0], ["Pu", "2b", 0, 0.5, 0.0838], ["Pt", "4d", 0, 0.2167, 0.3766], ["Ge", "4d", 0, 0.3067, 0.7062]], "relaxed_in": "r²SCAN", "starting_structure": "a calculated one from the Open Quantum Materials Database"}, "values": {"magnetic_order": "antiferromagnetic", "kind_of_order_is_decided_in_this_method": true, "net_moment_μB_per_formula_unit": 0.0, "site_moments_μB": {"Pu1": [4.84, -4.84], "Pu2": [4.9, -4.9]}, "with_spin_orbit": {"sizes_of_spin_moments_μB": {"Pu": 4.61}}, "without_it_on_the_same_k_points": {"sizes_of_spin_moments_μB": {"Pu": 4.87}}, "list_of_orders": [{"order": "the ground state's order (spins opposed in none of the Pu1–Pu2 pairs at 3.65 Å and half at 3.85 Å)", "energy_meV_per_magnetic_atom": -41}, {"order": "spins opposed in half of the Pu1–Pu2 pairs at 3.65 Å and half at 3.85 Å", "energy_meV_per_magnetic_atom": -14.3}, {"order": "spins opposed in all of the Pu1–Pu2 pairs at 3.65 Å and half at 3.85 Å", "energy_meV_per_magnetic_atom": -10.3}, {"order": "spins opposed in none of the Pu1–Pu2 pairs at 3.65 Å and all at 3.85 Å", "energy_meV_per_magnetic_atom": -6.1}, {"order": "parallel spins", "energy_meV_per_magnetic_atom": 0}]}, "ground_state": {"method": "r²SCAN", "program": "dft", "energy_above_hull_meV_per_atom": 9}, "notes_on_the_results": {"notes": ["By their coarse meshes of k-points, the list's energies can be several meV off.", "The crystal lies 9 meV per atom above another structure of this formula, one built by analogy with a form of CePtGe, in space group Pmmn.", "Spins are parallel out to 3.64 Å, and opposed in half of the Pu1–Pu2 pairs at 3.87 Å and in all of the Pu1–Pu1 pairs at 4.40 Å. The spins form alternating (101) layers, 3.8 Å apart.", "This is the lowest state found from ten collinear starts. The list's distances and energies, per Pu, are from rougher runs with fewer k-points, on the structure to which parallel spins first relaxed. With the two compared states relaxed and with the full k-points, this state lies 17.5 meV per Pu below parallel spins. The list leaves out further states, from −5.1 up.", "Parallel spins gain 11.1 meV per Pu by a distortion that changes the crystal's symmetry, to which an opposed order led, and the comparison allows for that. Much of that gain may come from another filling of the f orbitals, and not from the atoms' moves.", "In its magnetic order, a distortion strains the crystal by up to 0.2% and shifts atoms by up to 0.03 Å, which is averaged out in the structure that is given.", "Spin–orbit coupling takes the ground state's density of states at the Fermi level from 0.41 to 0.81 per eV per atom. So large a change may come from a sharp peak, and is then unreliable."]}}